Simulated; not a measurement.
{"step": "RuH(PF3)2* → RuH(PF3)* + PF3*", "covered_by": "Si*, 12 in the cell, or 12.3 a nm²", "face": "CsCl-type RuSi(110)", "about": "Part of a network of reactions for the thermal atomic layer deposition of RuSi on itself. The slab was cut from the crystal at rev-vdW-DF2's lattice (a = 2.931 Å), and is 6.3 Å thick, with its lowest 50% of atoms held and Ru and Si outermost. In rev-vdW-DF2 it had the lowest surface energy of 8 endings of 5 low-index faces that aren't polar, each in its smallest cell, at chemical potentials midway between those of the film's equilibria with its two neighbouring solids. In rev-vdW-DF2's tests of this slab with Cl, CO and an adatom, a finer k-mesh than the energies' moved an energy of adsorption by up to 0.03 eV (1.5%), a wider cell (where the site was the same) by 0.02 eV (1.1%), and more held layers by 0.04 eV (2.2%), where the percentages are of those energies' mean size. The film is taken to be this form of the crystal, though it may grow in another, or be amorphous.", "method": "Plane-wave PAW DFT in our DFT code. rev-vdW-DF2 made the structures and vibrations, from starts that learned potentials proposed, and r²SCAN+rVV10, optB88-vdW and RPBE are single points on those structures. optB88-vdW is close kin to rev-vdW-DF2, so their agreement shows little. RPBE has no dispersion, so it binds large fragments too weakly, to the slab and to each other. A star marks what is adsorbed. Energies are electronic, with no zero-point energy unless they say so. PET-MAD ran with D3 dispersion. The slab is Ru32Si32, with its lowest 32 atoms held, in a cell of 0.97 nm² by 25 Å, with a dipole correction. Its k-mesh is 2×2 shifted for structures and 3×3 for energies, which are extrapolated from a Gaussian smearing of 0.2 eV. Each energy had a search for lower electronic states. rev-vdW-DF2's also tested for a magnet, and the other methods have spin only where it found one. In a bond or a structure the slab's atoms are marked (s) and the layer's (l), and z is from the slab's highest atom under the layer alone. Atoms count as bonded within 1.22 times the sum of their covalent radii plus 0.1 Å, and hollows of different stacking aren't told apart. Wavenumbers are with the slab held still, so by the reduced mass the stretch of a bond to one of its atoms is too low, by up to about half where that atom is much the lighter. The layer is held still too, so the stretch of a heavy atom's bond to one of its light atoms can be several times too low. The layer serves as the surface. Its atoms stay near their places in the lowest arrangement found in which all touch the slab, and none of the slab's moves by over about 1.8 Å. Each energy is taken against that layer alone. Whatever the equation names is added to the whole layer. Whether such a layer would form, or last at a process's temperature, isn't tested here. Each reactant and product is at its lowest found, in a cell of its own with the whole layer.", "the_layer_alone_in_rev-vdW-DF2": {"copies_by_their_bonds": {"Si to 1 Ru and 1 Si": 8, "Si to 2 Ru and 1 Si": 3, "Si to 1 Ru": 1}, "contacts_of_bonding_length_between_copies": {"Si–Si": 17}}, "search": "The learned potential PET-MAD began 18 scans and 40 guesses with the bonds half made, and refined the lowest. DFT tried 3 of its lowest paths, and a lower one may exist. Moves between sites are taken to be faster than the step.", "known_errors": ["Against 15 barriers of small molecules on Ru, Rh, Ir and NiAl, derived from measurements (three are those of functionals that match molecular beams, one of them RPBE), the mean absolute error was 0.41 eV (46% of the mean size) in rev-vdW-DF2, 0.50 (55%) in r²SCAN+rVV10, 0.35 (39%) in optB88-vdW and 0.16 (18%) in RPBE. On average rev-vdW-DF2 put the 7 from the gas 0.56 eV (77%) too low, the 5 splittings on the surface 0.29 eV (31%) too low and the 3 recombinations 0.28 eV (22%) too high. In rev-vdW-DF2, 29 differences between them of over 0.2 eV (0.87 on average) were 58% off, and 86% had the right sign. So rev-vdW-DF2 missed our pass mark (0.2 eV and 25%, with differences under 50% off and 85% right in sign). RPBE met it. Trends between faces are barely tested. No measured case had a halogen, a precursor or a large ligand, or was on Mo or a silicide.", "In all 26 whole reactions that were checked against tabulated enthalpies (of metal halides, carbonyls and RuO₄), all four methods put the way from the gaseous precursor to the film too far uphill, by a mean 1.6 to 1.9 eV a molecule (47% to 57% of the mean size). Their spread doesn't show this error, and how it's shared among the steps is unknown.", "That check is of clean faces. Among spectators only two values were checked, water's binding among O on Ru and CO's barrier to burning among O on Rh (with 0.44 of a layer, against the measured 0.5), and the mean absolute error was 0.18 eV (20% of the mean size) in rev-vdW-DF2, 0.33 (37%) in r²SCAN+rVV10, 0.18 (21%) in optB88-vdW and 0.27 (30%) in RPBE. These are too few for a pass.", "A lower arrangement may exist. A fragment that is no step's reactant has seldom had such a start.", "Of 161 random states and tops on covered faces, a search twice as long from another seed found one lower by over 0.1 eV for 29 (18%), by 1.12 eV at most, and only a higher one for 25. It found one for 1 of the 2 that had none.", "In 14 random cases with no spin in the narrower cells, VASP's r²SCAN+rVV10 gave the saddles' heights over their two ends within 0.008 eV of this program's on average (1.0% of their mean size), and 0.04 eV at worst."], "outcome": "The top is a saddle that was converged on DFT's forces, with a negative curvature along its mode. DFT relaxations from its two sides gave the structures before and after it. Those could stop at 0.05 eV/Å, so either may be a shelf and no true minimum.", "top_above_the_reactants_eV": {"covered": {"rev-vdW-DF2": 1.07, "r²SCAN+rVV10": 1.24, "optB88-vdW": 1.04, "RPBE": 1.06, "range": "0.20 eV, 18% of their mean size (0.20 eV without RPBE)"}, "clean": {"rev-vdW-DF2": 0.99, "r²SCAN+rVV10": 1.15, "optB88-vdW": 0.97, "RPBE": 1.17}}, "top_above_the_products_eV": {"covered": {"rev-vdW-DF2": 0.73, "r²SCAN+rVV10": 0.95, "optB88-vdW": 0.68, "RPBE": 0.59, "range": "0.36 eV, 49% of their mean size (0.27 eV without RPBE)"}, "clean": {"rev-vdW-DF2": 0.91, "r²SCAN+rVV10": 1.04, "optB88-vdW": 0.86, "RPBE": 1.08}}, "reaction_energy_eV": {"covered": {"rev-vdW-DF2": 0.35, "r²SCAN+rVV10": 0.28, "optB88-vdW": 0.36, "RPBE": 0.46, "range": "0.18 eV, 50% of their mean size (0.08 eV without RPBE)", "signs": "agree"}, "clean": {"rev-vdW-DF2": 0.09, "r²SCAN+rVV10": 0.11, "optB88-vdW": 0.11, "RPBE": 0.09}}, "rise_of_the_top_from_the_clean_face_eV": {"rev-vdW-DF2": -0.38, "r²SCAN+rVV10": -0.53, "optB88-vdW": -0.33, "RPBE": -0.51, "range": "0.20 eV, 46% of their mean size (0.20 eV without RPBE)", "signs": "agree"}, "rates": {"about": "By transition-state theory, at kT/h over the highest in free energy of the top and the two sides, with no tunnelling, diffusion or count of equivalent paths. Where two fragments meet, a constant is per site, and is to be multiplied by both coverages. The adsorbate's atoms vibrate harmonically on a rigid slab, with imaginary modes and those under 50 cm⁻¹ raised to that, which understates the entropy of what is loosely bound. They leave out the layer's own vibrations and the entropy of its arrangements.", "°C": [200, 300, 400], "forward": {"rev-vdW-DF2_zero_point_change_to_the_top_eV": -0.03, "rev-vdW-DF2_prefactor_over_the_top_at_300_°C_per_s": "1.9e+13", "log10_rate_constant_per_s": {"rev-vdW-DF2": [2.1, 4.1, 5.5], "r²SCAN+rVV10": [0.4, 2.7, 4.3], "optB88-vdW": [2.5, 4.4, 5.8], "RPBE": [2.3, 4.3, 5.6], "range": [2.1, 1.7, 1.5], "range_without_RPBE": [2.1, 1.7, 1.5]}}, "backward": {"rev-vdW-DF2_zero_point_change_to_the_top_eV": -0.01, "rev-vdW-DF2_prefactor_over_the_top_at_300_°C_per_s": "3.0e+13", "log10_rate_constant_per_s": {"rev-vdW-DF2": [5.8, 7.2, 8.1], "r²SCAN+rVV10": [3.4, 5.2, 6.4], "optB88-vdW": [6.3, 7.6, 8.5], "RPBE": [7.2, 8.3, 9.1], "range": [3.8, 3.1, 2.7], "range_without_RPBE": [2.9, 2.4, 2.1]}}}, "in_rev-vdW-DF2": {"apart": {"RuH(PF3)2*": "Ru to 1 Ru and 3 Si; H to 1 Si", "RuH(PF3)*": "Ru to 2 Ru and 4 Si", "PF3*": "P to 2 Si"}, "along_the_path": {"before": {"eV_against_the_top_on_the_structures_mesh": -1.02, "parting_Ru1–P7_Å": 2.21, "bonded": "Ru to 1 Ru and 3 Si; H to 1 Si"}, "top": {"eV_against_the_top_on_the_structures_mesh": 0.0, "parting_Ru1–P7_Å": 3.13, "bonded": "Ru to 1 Ru and 3 Si; H to 1 Si"}, "after": {"eV_against_the_top_on_the_structures_mesh": -0.55, "parting_Ru1–P7_Å": 4.37, "bonded": "Ru to 2 Ru and 4 Si"}}, "at_the_top": {"bonds_to_the_slab_Å": {"Ru1–Si(l)": [2.28, 2.38, 2.42], "Ru1–Ru(s)": [3.05], "H10–Si(l)": [1.76]}, "own_bonds_Å": {"Ru1–P3": 2.17, "F2–P3": 1.58, "P3–F4": 1.58, "P3–F5": 1.59, "F6–P7": 1.59, "P7–F8": 1.59, "P7–F9": 1.61, "Ru1–H10": 1.71}, "bader_charge_e": -0.91, "bader_charges_e": {"Ru1": -0.47, "F2": -0.79, "P3": 2.38, "F4": -0.8, "F5": -0.81, "F6": -0.8, "P7": 2.29, "F8": -0.8, "F9": -0.8}, "work_function_eV": {"the_layer_alone": 4.5, "with_it": 4.99}, "wavenumbers_cm-1": "54i 28 38 45 52 59 71 88 98 112 148 172 231 234 295 322 329 355 364 422 448 506 735 777 789 799 811 843 883 1655", "structure_Å": "Ru1 0.00 0.00 2.86; F2 0.49 -0.01 6.07; P3 0.78 -0.79 4.73; F4 0.47 -2.25 5.26; F5 2.36 -0.87 4.91; F6 -2.10 1.39 5.43; P7 -2.65 0.22 4.50; F8 -2.33 -1.01 5.47; F9 -4.19 0.37 4.95; H10 -0.04 1.44 3.77; Ru(s) 0.37 1.23 0.09; Si(l) -0.35 2.32 2.28; Si(l) -0.79 -2.14 2.20; Si(l) 2.03 0.17 1.84"}}, "doubts": ["Some of these results are doubtful; see the notes after them."], "notes_on_the_results": {"doubts": ["RuH(PF3)2* moves an atom of the slab or the layer by 1.45 Å, so it doesn't simply lie on the face as that was cut.", "RuH(PF3)* moves an atom of the slab or the layer by 1.34 Å, so it doesn't simply lie on the face as that was cut.", "The top moves an atom of the slab or the layer by 1.22 Å, so it doesn't simply lie on the face as that was cut."]}, "run_times": ["a search for a fragment's layers with the learned potential PET-MAD (84 atoms): 1,604 s on 16 vCPUs (AMD EPYC).", "anneals by molecular dynamics, and relaxations with a learned potential, and not DFT (76 atoms): 107 s on one shared H100.", "relaxations with a learned potential, and not DFT (76 atoms): 1 s on one shared H100.", "rev-vdW-DF2 relaxation of a slab in our DFT code, 5 runs (76 atoms): 33 to 167 s each on 16 vCPUs (AMD EPYC, Intel Xeon).", "rev-vdW-DF2 single point on a slab in our DFT code, with a search for lower electronic states, 4 runs (76 to 86 atoms): 64 to 263 s each on 16 vCPUs (AMD EPYC, Intel Xeon).", "a search for a fragment's poses with the learned potential PET-MAD (86 atoms): 929 s on 16 vCPUs (Intel Xeon).", "a search for a step's saddles with the learned potential PET-MAD (86 atoms): 626 s on 16 vCPUs (Intel Xeon).", "rev-vdW-DF2 search for a saddle and its ends in our DFT code, with the learned potential PET-MAD choosing the steps (86 atoms): 1,094 s on 16 vCPUs (Intel Xeon).", "r²SCAN+rVV10 single point on a slab in our DFT code, with a search for lower electronic states, 2 runs (76 to 86 atoms): 120 to 138 s each on 16 vCPUs (AMD EPYC, Intel Xeon).", "optB88-vdW single point on a slab in our DFT code, with a search for lower electronic states, 2 runs (76 to 86 atoms): 27 to 147 s each on 16 vCPUs (AMD EPYC, Intel Xeon).", "RPBE single point on a slab in our DFT code, with a search for lower electronic states, 2 runs (76 to 86 atoms): 57 to 73 s each on 16 vCPUs (Intel Xeon).", "rev-vdW-DF2 force constants of an adsorbate by finite differences in our DFT code, 2 runs (86 atoms): 444 to 451 s each on 16 vCPUs (Intel Xeon)."]}